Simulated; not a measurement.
{"formula": "Rb4HfO4", "space_group": "P-1", "property": "effective masses", "method": {"name": "r²SCAN without spin–orbit coupling or phonons, as the bare bands' conductivity masses, averaged over each edge's carriers at 300 K", "program": "The DFT code and BoltzTraP2 26.3.1", "known_error": "We have no test on bands as narrow as its holes', whose masses depend strongly on the functional, and whose real carriers often hop as small polarons, while in our tests the electrons' masses of 12 semiconductors were 8% off HSE06's."}, "notes": ["A carrier's mass is the harmonic mean over directions.", "The distance to the next band is the least at one k-point, among the states within 0.1 eV of the edge.", "Coordinates of k are in the reciprocal axes of the conventional cell.", "The remaining notes are on the crystal's structure and ground state.", "The gap in r²SCAN is typically 20 to 30% too narrow, by our tests."], "structure": {"cell": {"a": 6.821, "b": 6.824, "c": 10.166, "alpha": 71.69, "beta": 79.36, "gamma": 66.41}, "sites": [["Rb", "2i", 0.2159, 0.4642, 0.1207], ["Rb", "2i", 0.2367, 0.262, 0.5298], ["Rb", "2i", 0.2606, 0.9089, 0.3356], ["Rb", "2i", 0.2756, 0.0105, 0.9424], ["Hf", "2i", 0.2766, 0.6551, 0.7462], ["O", "2i", 0.0457, 0.7939, 0.872], ["O", "2i", 0.1374, 0.6611, 0.5918], ["O", "2i", 0.4469, 0.3539, 0.8511], ["O", "2i", 0.4602, 0.8317, 0.6898]], "relaxed_in": "r²SCAN", "starting_structure": "a calculated one from the Open Quantum Materials Database"}, "values": {"electron_mass_mₑ": 0.48, "electron_masses_by_direction_mₑ": {"at 26° from [10−1]": 0.45, "at 19° from the normal to the ac plane": 0.49, "at 9° from [101]": 0.51}, "electron_density_of_states_mass_mₑ": 0.48, "effective_density_of_conduction_states_at_300_K_per_cm3": 8.3e+18, "conduction_bottom_at": "Γ", "distance_to_the_next_conduction_band_eV": 1.36, "hole_mass_mₑ": 8.7, "hole_masses_by_direction_mₑ": {"at 20° from b": 5.6, "at 11° from [1−11]": 7.7, "at 18° from [10−1]": 29}, "hole_density_of_states_mass_mₑ": 8.4, "effective_density_of_valence_states_at_300_K_per_cm3": 6.1e+20, "valence_top_at": "zone-boundary point k = (0.5, 0.5, 0)", "distance_to_the_next_valence_band_eV": 0.0}, "ground_state": {"method": "r²SCAN", "program": "dft", "energy_above_hull_meV_per_atom": 0, "magnetic_order": "none"}, "run_times": {"this_property": ["r²SCAN single point with band energies, 5 runs (18 atoms, 24 k-points): from 12 s (bands at 221 k-points) to 55 s (bands at 320 k-points) on 16 vCPUs, summing to 2.3 min.", "BoltzTraP2, band interpolation and Boltzmann transport (18 atoms, 10 bands, 557 irreducible k-points): 7 s on 4 vCPUs (AMD EPYC).", "Together these used 38 vCPU-minutes."]}}